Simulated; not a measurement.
{"material": "Ti₃Rh₅ on InAlAs₂(001)", "family": "metallic compounds on III–V and II–VI semiconductors", "design": {"semiconductor": "InAlAs2", "face": "(001)", "contact": "Ti3Rh5"}, "name": "Ti₃Rh₅ on InAlAs₂(001)", "semiconductor": "InAlAs2", "semiconductor_face": "(001)", "contact": "Ti3Rh5", "contact_structure": "relaxed from COD 1523696", "contact_space_group": "Pbam", "spin": "none, so any magnetic order is left out", "terminating_element": null, "segregated_element": null, "method": "Periodic cells of alternating semiconductor and contact, each with two interfaces and its own orientation of the contact, which takes the strain. The learned potential PET-MAD chose each cell's endings and arrangement. Our DFT code then relaxed all but the semiconductor's middle in r²SCAN (PAW, 480 eV). A barrier joins r²SCAN's Fermi level to the bulk's HSE06 band edges through the electrostatic potential in that middle, with spin–orbit coupling in the valence edge. It and the interface energy are means of the cell's two interfaces. The interface energy is against the bulk semiconductor and the strained contact, whose strain energy is the learned potential's, at the chemical potentials given, which are in the middle of any range that is left free, and against the pure element for any added atoms. That with no reservoir has each cell at the potentials that favour it least, of those that the two crystals allow with the difference between the two mixed elements held as given. A relaxation has settled once its forces are under 0.12 eV/Å and the next step promises under 0.03 eV, or once they are under 0.35 eV/Å and two steps have gained under 0.03 eV.", "check_against_measurements": {"summary": "This method failed its comparison with measurements on such contacts. Against 47 published barriers of cleanly laid contacts on III–V crystals, nearly all pure metals and two on an antimony-covered face, it was 0.30 eV off (root mean square), and 0.19 eV too low on average. The difference between two contacts on one crystal was 0.22 eV off, which is worse than the 0.17 eV of predicting none, though the difference between two semiconductors under one metal did beat that. These compounds, the ordered alloys and interface energies are unchecked. So these values are this method's, and aren't known to be a real contact's.", "properties": {}}, "notes": ["with one cell, the barrier is that of the arrangement found, and another search could give a different one", "arsenic's chemical potential is against its layers as r²SCAN relaxed them, which lie much further apart than in grey arsenic", "every interface is clean and at 0 K; the search lets the outer 3 to 4 Å of each crystal mix, which for a reactive metal can take up most or all of the contact, as that may be only 11 Å thick", "the search is short and can miss the lowest arrangement, and the barriers have no image lowering or band bending", "the k-mesh is shifted to leave out the zone's centre, so states at a band's very edge aren't sampled; a negative barrier means that the Fermi level lies in the band, and its size is rough", "VASP supplied the band edges' small steps from the k-mesh to the true extrema, and the spin–orbit shift", "the two mixed elements' chemical potentials differ as the energies of formation of InAs and AlAs do, or as nearly as the contact allows", "InAlAs₂ is an ordered crystal, which stands for the alloy with equal parts"], "caution": "Some of these results are doubtful; see the notes after them.", "electron_barrier_eV": 0.6, "hole_barrier_eV": 0.76, "hse06_band_gap_eV": 1.36, "interface_energy_J_per_m2": 0.75, "interface_energy_with_no_reservoir_J_per_m2": 1.18, "values_are": "means over the cells", "cells_without_a_result": 0, "barrier_standard_error_eV": 0.14, "barrier_standard_error_is": "from the 0.14 eV by which such a contact's cells usually scatter", "chemical_potentials_against_the_elements_eV": {"In": -0.37, "Al": -0.85, "As": -0.37, "Ti": -1.12, "Rh": -0.67}, "cells": [{"contact_face": "(110)", "contact_strains_percent": [6.4, 1.2], "area_angstrom2": 103.6, "formula": "Al24As54In24Rh55Ti36", "electron_barrier_eV": 0.6, "hole_barrier_eV": 0.76, "interface_energy_J_per_m2": 0.75, "rough_electron_barriers_at_the_semiconductors_upper_and_lower_faces_from_the_field_in_its_middle_eV": [0.71, 0.49], "k_mesh": [4, 2, 1], "largest_force_eV_per_angstrom": 0.115, "relaxation_settled": true, "thickest_mixed_layer_angstrom": 0.0, "contact_atoms": 91, "contact_atoms_over_3.6_angstrom_from_the_semiconductors": 52, "structure_from_the_learned_potential": {"lattice_angstrom": [[8.311, 0.0, 0.0], [0.0, 12.467, 0.0], [2.46, 3.584, 37.778]], "species": ["Rh", "Ti", "Ti", "Rh", "Ti", "Ti", "Rh", "Rh", "Rh", "Rh", "Rh", "Rh", "Ti", "Ti", "Ti", "Rh", "Rh", "Rh", "Rh", "Ti", "Ti", "Rh", "Rh", "Rh", "Ti", "As", "Ti", "Ti", "As", "As", "As", "As", "As", "In", "In", "In", "In", "In", "In", "As", "As", "As", "As", "As", "As", "Al", "Al", "Al", "Al", "Al", "Al", "As", "As", "As", "As", "As", "As", "In", "In", "In", "In", "In", "In", "As", "As", "As", "As", "As", "As", "Al", "Al", "Al", "Al", "Al", "Al", "As", "As", "As", "As", "As", "As", "In", "In", "In", "In", "In", "In", "As", "As", "As", "As", "As", "As", "Al", "Al", "Al", "Al", "Al", "Al", "As", "As", "As", "As", "As", "As", "In", "In", "In", "In", "In", "In", "As", "As", "As", "As", "As", "As", "Al", "Al", "Al", "Al", "Al", "Al", "As", "As", "As", "As", "As", "As", "Rh", "Ti", "Ti", "Rh", "Rh", "Rh", "Ti", "Ti", "Rh", "Rh", "Rh", "Rh", "Ti", "Ti", "Rh", "Rh", "Rh", "Rh", "Ti", "Ti", "Ti", "Ti", "Rh", "Rh", "Rh", "Rh", "Ti", "Ti", "Rh", "Rh", "Rh", "Rh", "Ti", "Ti", "Rh", "Rh", "Rh", "Rh", "Ti", "Ti", "Rh", "Rh", "Rh", "Rh", "Ti", "Ti", "Rh", "Rh", "Rh", "Rh", "Ti", "Ti", "Ti", "Ti", "Rh", "Rh", "Rh", "Rh", "Ti", "Ti", "Rh", "Rh", "Rh", "Rh"], "cartesian_positions_angstrom": [[5.922, 2.964, -15.775], [3.78, 11.101, -15.537], [7.928, 11.07, -15.508], [1.65, 2.871, -15.731], [7.934, 7.42, -15.633], [3.838, 7.336, -15.62], [1.724, 9.35, -15.566], [5.855, 9.218, -15.464], [5.896, 0.247, -14.897], [1.606, 0.178, -14.831], [7.762, 4.767, -14.616], [4.387, 4.824, -14.444], [3.938, 2.078, -14.287], [7.892, 1.956, -14.244], [1.951, 4.703, -14.064], [1.722, 7.207, -13.964], [6.077, 6.833, -13.85], [7.896, 9.039, -13.493], [3.836, 8.965, -13.491], [1.717, 10.514, -13.394], [5.805, 10.706, -13.333], [3.731, 12.263, -13.103], [7.9, 12.07, -12.904], [1.852, 2.1, -12.805], [6.012, 3.924, -12.677], [5.862, 1.15, -12.537], [8.187, 6.459, -12.518], [3.804, 6.528, -12.499], [0.165, 3.859, -12.309], [3.553, 3.9, -12.146], [5.84, 8.391, -11.957], [1.794, 8.416, -11.78], [1.73, 12.366, -11.609], [6.773, 10.758, -10.609], [6.07, 5.79, -10.339], [1.984, 6.002, -10.245], [6.148, 2.643, -10.129], [2.036, 2.142, -10.087], [2.278, 10.378, -9.902], [8.173, 6.201, -8.691], [4.094, 6.246, -8.632], [4.56, 10.432, -8.736], [8.36, 10.371, -8.549], [8.221, 2.077, -8.581], [4.138, 2.067, -8.546], [0.021, 0.001, -7.218], [8.248, 4.152, -7.243], [8.319, 8.265, -7.264], [4.205, -0.052, -7.264], [4.081, 4.168, -7.226], [4.235, 8.376, -7.324], [6.254, 0.002, -5.893], [6.177, 4.165, -5.904], [6.258, 8.296, -5.91], [2.118, -0.007, -5.918], [2.012, 4.168, -5.901], [2.126, 8.316, -5.964], [6.233, 10.389, -4.298], [6.233, 2.078, -4.298], [6.233, 6.233, -4.298], [2.078, 10.389, -4.298], [2.078, 2.078, -4.298], [2.078, 6.233, -4.298], [0.0, 10.389, -2.695], [0.0, 2.078, -2.695], [0.0, 6.233, -2.695], [4.156, 10.389, -2.695], [4.156, 2.078, -2.695], [4.156, 6.233, -2.695], [0.0, 0.0, -1.348], [8.311, 4.156, -1.348], [8.311, 8.311, -1.348], [4.156, 0.0, -1.348], [4.156, 4.156, -1.348], [4.156, 8.311, -1.348], [6.233, 0.0, 0.0], [6.233, 4.156, 0.0], [6.233, 8.311, 0.0], [2.078, 0.0, 0.0], [2.078, 4.156, 0.0], [2.078, 8.311, 0.0], [6.233, 10.389, 1.603], [6.233, 2.078, 1.603], [6.233, 6.233, 1.603], [2.078, 10.389, 1.603], [2.078, 2.078, 1.603], [2.078, 6.233, 1.603], [0.0, 10.389, 3.206], [0.0, 2.078, 3.206], [0.0, 6.233, 3.206], [4.156, 10.389, 3.206], [4.156, 2.078, 3.206], [4.156, 6.233, 3.206], [0.0, 0.0, 4.554], [8.311, 4.156, 4.554], [8.311, 8.311, 4.554], [4.156, 0.0, 4.554], [4.156, 4.156, 4.554], [4.156, 8.311, 4.554], [6.231, -0.008, 5.94], [6.232, 4.131, 5.877], [6.24, 8.312, 5.932], [2.078, -0.077, 5.886], [2.079, 4.137, 5.883], [2.072, 8.332, 5.907], [2.072, 2.01, 7.422], [2.011, 6.231, 7.47], [6.326, 6.177, 7.492], [6.216, 2.101, 7.527], [6.219, 10.382, 7.569], [2.094, 10.369, 7.583], [4.165, 6.238, 8.98], [0.041, 2.179, 9.085], [4.094, 2.091, 9.111], [0.002, 10.64, 9.186], [0.01, 6.384, 9.153], [4.16, 10.456, 9.228], [0.704, 4.295, 10.197], [3.42, 4.24, 10.235], [4.162, 8.286, 10.415], [0.019, 0.259, 10.594], [4.146, 0.126, 10.613], [0.009, 9.331, 11.231], [6.369, 7.499, 11.318], [1.981, 7.5, 11.379], [6.223, 12.023, 12.053], [2.094, 12.031, 12.066], [4.199, 3.531, 12.514], [-0.01, 3.512, 12.517], [4.176, 7.71, 12.946], [2.06, 5.455, 12.875], [6.286, 5.615, 13.004], [0.016, 7.646, 13.088], [0.01, 1.038, 13.093], [4.158, 1.079, 13.123], [6.175, 9.37, 13.208], [2.171, 9.405, 13.215], [0.014, 10.627, 13.442], [4.176, 10.746, 13.623], [6.249, 3.085, 13.958], [2.09, 3.056, 13.99], [6.242, 0.23, 14.512], [2.098, 0.232, 14.522], [4.145, 5.162, 14.418], [0.043, 5.099, 14.502], [2.11, 7.165, 14.879], [6.234, 7.172, 14.908], [0.017, 2.481, 15.34], [4.164, 2.521, 15.336], [0.02, 8.734, 15.373], [4.17, 8.684, 15.394], [6.249, 10.235, 15.624], [2.105, 10.237, 15.63], [0.01, 12.324, 15.831], [4.173, 12.365, 15.88], [2.119, 4.825, 16.156], [6.217, 4.816, 16.173], [6.238, 1.93, 16.608], [2.102, 1.916, 16.631], [4.164, 6.565, 16.8], [0.017, 6.626, 16.79], [6.259, 8.231, 17.578], [2.084, 8.22, 17.559], [4.187, 10.094, 17.602], [0.017, 10.111, 17.602], [4.167, 3.789, 17.63], [0.01, 3.82, 17.582], [6.245, 11.905, 17.684], [2.102, 11.899, 17.682], [4.178, 0.945, 18.355], [0.011, 0.948, 18.311], [6.258, 5.76, 18.534], [2.072, 5.752, 18.526], [6.259, 2.816, 18.997], [2.068, 2.83, 19.002], [4.188, 7.777, 19.268], [-0.007, 7.775, 19.262], [6.252, 9.899, 19.574], [2.117, 9.914, 19.544], [4.168, 5.195, 19.814], [-0.004, 5.177, 19.857], [4.179, 11.457, 19.926], [0.022, 11.449, 19.909], [6.266, 0.477, 20.292], [2.085, 0.496, 20.278], [4.176, 2.648, 20.464], [-0.012, 2.578, 20.49], [6.234, 7.578, 20.861], [2.098, 7.534, 20.73], [6.226, 4.626, 21.198], [2.088, 4.588, 21.14], [4.187, 9.355, 21.47], [0.059, 9.411, 21.427]]}, "structure_relaxed_in_r2scan": {"lattice_angstrom": [[8.311, 0.0, 0.0], [0.0, 12.467, 0.0], [2.442, 3.439, 37.742]], "species": ["Rh", "Ti", "Ti", "Rh", "Ti", "Ti", "Rh", "Rh", "Rh", "Rh", "Rh", "Rh", "Ti", "Ti", "Ti", "Rh", "Rh", "Rh", "Rh", "Ti", "Ti", "Rh", "Rh", "Rh", "Ti", "As", "Ti", "Ti", "As", "As", "As", "As", "As", "In", "In", "In", "In", "In", "In", "As", "As", "As", "As", "As", "As", "Al", "Al", "Al", "Al", "Al", "Al", "As", "As", "As", "As", "As", "As", "In", "In", "In", "In", "In", "In", "As", "As", "As", "As", "As", "As", "Al", "Al", "Al", "Al", "Al", "Al", "As", "As", "As", "As", "As", "As", "In", "In", "In", "In", "In", "In", "As", "As", "As", "As", "As", "As", "Al", "Al", "Al", "Al", "Al", "Al", "As", "As", "As", "As", "As", "As", "In", "In", "In", "In", "In", "In", "As", "As", "As", "As", "As", "As", "Al", "Al", "Al", "Al", "Al", "Al", "As", "As", "As", "As", "As", "As", "Rh", "Ti", "Ti", "Rh", "Rh", "Rh", "Ti", "Ti", "Rh", "Rh", "Rh", "Rh", "Ti", "Ti", "Rh", "Rh", "Rh", "Rh", "Ti", "Ti", "Ti", "Ti", "Rh", "Rh", "Rh", "Rh", "Ti", "Ti", "Rh", "Rh", "Rh", "Rh", "Ti", "Ti", "Rh", "Rh", "Rh", "Rh", "Ti", "Ti", "Rh", "Rh", "Rh", "Rh", "Ti", "Ti", "Rh", "Rh", "Rh", "Rh", "Ti", "Ti", "Ti", "Ti", "Rh", "Rh", "Rh", "Rh", "Ti", "Ti", "Rh", "Rh", "Rh", "Rh"], "cartesian_positions_angstrom": [[5.938, 3.089, -15.758], [3.793, 11.233, -15.504], [7.94, 11.206, -15.461], [1.728, 3.04, -15.709], [7.979, 7.468, -15.672], [3.78, 7.428, -15.668], [1.734, 9.475, -15.65], [5.883, 9.353, -15.577], [5.912, 0.33, -14.878], [1.646, 0.188, -14.755], [7.764, 4.905, -14.663], [4.178, 4.908, -14.595], [3.988, 2.225, -14.229], [7.856, 2.131, -14.2], [1.827, 4.918, -13.9], [1.732, 7.414, -13.944], [5.933, 6.931, -14.026], [7.838, 9.117, -13.645], [3.908, 9.092, -13.716], [1.755, 10.394, -13.31], [5.783, 10.849, -13.253], [3.784, 12.345, -13.09], [7.903, 12.175, -12.924], [1.832, 2.242, -12.863], [5.958, 4.182, -12.696], [5.878, 1.281, -12.513], [7.9, 6.63, -12.522], [3.834, 6.668, -12.5], [0.075, 4.021, -12.261], [3.536, 4.054, -12.143], [5.803, 8.434, -12.017], [1.556, 8.248, -11.654], [1.746, 12.425, -11.677], [6.694, 10.82, -10.562], [6.092, 5.773, -10.278], [2.04, 5.994, -10.16], [6.132, 2.698, -10.161], [2.021, 2.145, -10.128], [2.243, 10.372, -10.029], [8.21, 6.167, -8.639], [4.146, 6.224, -8.557], [4.49, 10.42, -8.746], [8.367, 10.375, -8.578], [8.202, 2.074, -8.607], [4.124, 2.067, -8.572], [0.013, -0.004, -7.241], [8.263, 4.125, -7.231], [8.327, 8.269, -7.276], [4.181, -0.051, -7.284], [4.096, 4.137, -7.21], [4.225, 8.378, -7.308], [6.241, -0.002, -5.9], [6.19, 4.151, -5.885], [6.264, 8.3, -5.905], [2.103, -0.008, -5.913], [2.025, 4.155, -5.882], [2.12, 8.314, -5.945], [6.233, 10.389, -4.298], [6.233, 2.078, -4.298], [6.233, 6.233, -4.298], [2.078, 10.389, -4.298], [2.078, 2.078, -4.298], [2.078, 6.233, -4.298], [0.0, 10.389, -2.695], [0.0, 2.078, -2.695], [0.0, 6.233, -2.695], [4.156, 10.389, -2.695], [4.156, 2.078, -2.695], [4.156, 6.233, -2.695], [0.0, 0.0, -1.348], [8.311, 4.156, -1.348], [8.311, 8.311, -1.348], [4.156, 0.0, -1.348], [4.156, 4.156, -1.348], [4.156, 8.311, -1.348], [6.233, 0.0, 0.0], [6.233, 4.156, 0.0], [6.233, 8.311, 0.0], [2.078, 0.0, 0.0], [2.078, 4.156, 0.0], [2.078, 8.311, 0.0], [6.233, 10.389, 1.603], [6.233, 2.078, 1.603], [6.233, 6.233, 1.603], [2.078, 10.389, 1.603], [2.078, 2.078, 1.603], [2.078, 6.233, 1.603], [0.0, 10.389, 3.206], [0.0, 2.078, 3.206], [0.0, 6.233, 3.206], [4.156, 10.389, 3.206], [4.156, 2.078, 3.206], [4.156, 6.233, 3.206], [0.0, 0.0, 4.554], [8.311, 4.156, 4.554], [8.311, 8.311, 4.554], [4.156, 0.0, 4.554], [4.156, 4.156, 4.554], [4.156, 8.311, 4.554], [6.233, -0.004, 5.942], [6.233, 4.13, 5.873], [6.24, 8.322, 5.928], [2.077, -0.076, 5.89], [2.078, 4.142, 5.89], [2.072, 8.355, 5.902], [2.07, 2.008, 7.43], [2.019, 6.257, 7.456], [6.323, 6.184, 7.472], [6.224, 2.103, 7.53], [6.223, 10.389, 7.581], [2.091, 10.378, 7.604], [4.176, 6.279, 8.956], [0.039, 2.177, 9.097], [4.1, 2.123, 9.106], [-0.001, 10.641, 9.218], [0.002, 6.39, 9.116], [4.162, 10.469, 9.233], [0.705, 4.309, 10.175], [3.42, 4.282, 10.199], [4.169, 8.308, 10.448], [0.024, 0.257, 10.638], [4.138, 0.146, 10.612], [0.01, 9.247, 11.218], [6.374, 7.44, 11.306], [1.986, 7.467, 11.362], [6.154, 11.987, 12.078], [2.159, 11.98, 12.094], [4.204, 3.571, 12.485], [0.007, 3.482, 12.495], [4.172, 7.542, 12.92], [2.066, 5.396, 12.809], [6.275, 5.524, 12.946], [0.01, 7.556, 13.06], [0.02, 0.985, 13.08], [4.173, 1.139, 13.088], [6.133, 9.333, 13.21], [2.191, 9.365, 13.235], [0.001, 10.552, 13.417], [4.168, 10.79, 13.664], [6.26, 3.036, 13.957], [2.097, 3.019, 13.974], [6.226, 0.258, 14.532], [2.124, 0.275, 14.541], [4.144, 5.092, 14.468], [0.056, 5.014, 14.501], [2.106, 7.092, 14.802], [6.228, 7.095, 14.836], [0.018, 2.448, 15.37], [4.179, 2.531, 15.352], [0.016, 8.763, 15.33], [4.162, 8.625, 15.366], [6.214, 10.241, 15.602], [2.129, 10.25, 15.629], [0.013, 12.286, 15.807], [4.179, 12.362, 15.926], [2.096, 4.812, 16.145], [6.254, 4.809, 16.149], [6.232, 1.916, 16.639], [2.117, 1.924, 16.646], [4.158, 6.587, 16.749], [0.019, 6.634, 16.693], [6.259, 8.196, 17.49], [2.081, 8.178, 17.478], [4.182, 10.085, 17.546], [0.01, 10.107, 17.544], [4.18, 3.819, 17.59], [0.012, 3.83, 17.566], [6.26, 11.935, 17.691], [2.085, 11.947, 17.693], [4.168, 0.953, 18.377], [0.018, 0.95, 18.299], [6.283, 5.777, 18.483], [2.067, 5.771, 18.491], [6.249, 2.847, 18.994], [2.091, 2.854, 18.994], [4.19, 7.811, 19.199], [0.008, 7.755, 19.145], [6.249, 9.878, 19.486], [2.104, 9.889, 19.458], [4.177, 5.238, 19.792], [0.014, 5.142, 19.888], [4.172, 11.406, 19.889], [0.018, 11.458, 19.912], [6.253, 0.495, 20.232], [2.088, 0.506, 20.238], [4.17, 2.674, 20.448], [0.014, 2.586, 20.449], [6.261, 7.52, 20.722], [2.104, 7.53, 20.681], [6.219, 4.597, 21.213], [2.138, 4.595, 21.187], [4.176, 9.299, 21.467], [0.032, 9.341, 21.303]]}}], "notes_on_the_results": {"notes": ["in cell 1 the two interfaces together are rich in the semiconductor's anions, as the search could choose among a face's endings and add atoms; a real contact with fewer to draw on could have another barrier", "the search could add or remove atoms at the chemical potentials given, as if from a reservoir, and the interface energy includes what that gained; had the two crystals been their only source, with pure elements left over or the alloy's proportions shifted, the same cells would give 1.18 J/m², or less if those elements reacted in turn", "along (001) this ordered alloy is a stack of pure planes, and the search tried only three of each face's four endings, so which parent compound's layer meets the contact, and a surplus of up to a plane, may come from that limit or from only a slight preference"]}, "run_times": ["structure search with the learned potential PET-MAD (193 atoms): 789 s on 16 vCPUs (Intel Xeon).", "r²SCAN relaxation in our DFT code (193 atoms): 603 s on 60 vCPUs (AMD EPYC).", "r²SCAN single point in our DFT code (193 atoms): 306 s on 60 vCPUs (AMD EPYC)."]}